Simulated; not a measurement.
{"formula": "Hf2Ni3PdAl2", "space_group": "P-4m2", "property": "electric field gradients and quadrupole couplings", "method": {"name": "r²SCAN", "program": "our DFT code", "known_error": "In our tests on 74 crystals, 83 quadrupole couplings of various elements lay typically 10% from the measured ones, and within 25% four times in five, though small ones can be far off."}, "notes": ["The gradients are for atoms at rest. Vzz is the tensor's principal value of largest size. A coupling is the size of eQVzz/h, for the isotope's tabulated quadrupole moment Q (Stone, IAEA, INDC(NDS)-0833, 2021). A site's number counts its element's sites in the structure's order.", "Spin–orbit coupling is left out, which can move the gradients at and beside Hf. In our tests it moved some heavy elements' by next to nothing, and Bi's in Bi₂Se₃ by over half.", "The gradient at Pd is what is left of large parts that cancel. In our repeats of gradients over 0.3 × 10²¹ V/m² that passed our other checks, our DFT code's and VASP's sizes differed by over a quarter at 3 of 36 sites of Pd and 12 of 55 of Pt."], "caution": "Some of these results are doubtful; see the notes after them.", "structure": {"cell": {"a": 4.323, "c": 6.185}, "sites": [["Hf", "2g", 0, 0.5, 0.238], ["Ni", "1a", 0, 0, 0], ["Ni", "1b", 0.5, 0.5, 0], ["Ni", "1c", 0.5, 0.5, 0.5], ["Pd", "1d", 0, 0, 0.5], ["Al", "2g", 0, 0.5, 0.7547]], "relaxed_in": "r²SCAN", "starting_structure": "a calculated one from the Open Quantum Materials Database"}, "values": {"sites": {"Hf": {"Vzz_1e21_V_per_m2": -1.99, "asymmetry": 0.36, "isotope": "177Hf", "quadrupole_coupling_size_MHz": 162, "highest_NQR_line_MHz": 34.2}, "Ni1": {"Vzz_1e21_V_per_m2": 0.52, "asymmetry": 0.0, "isotope": "61Ni", "quadrupole_coupling_size_MHz": 2.06, "highest_NQR_line_MHz": 1.03}, "Ni2": {"Vzz_1e21_V_per_m2": -0.21, "asymmetry": 0.0, "isotope": "61Ni", "quadrupole_coupling_size_MHz": 0.829, "highest_NQR_line_MHz": 0.415}, "Ni3": {"Vzz_1e21_V_per_m2": -0.65, "asymmetry": 0.0, "isotope": "61Ni", "quadrupole_coupling_size_MHz": 2.55, "highest_NQR_line_MHz": 1.28}, "Pd": {"Vzz_1e21_V_per_m2": 0.37, "asymmetry": 0.0, "isotope": "105Pd", "quadrupole_coupling_size_MHz": 5.87, "highest_NQR_line_MHz": 1.76}, "Al": {"Vzz_1e21_V_per_m2": 0.08, "asymmetry": 0.7, "Vzz_axis": "along c", "isotope": "27Al", "quadrupole_coupling_size_MHz": 0.275, "highest_NQR_line_MHz": 0.076}}}, "ground_state": {"method": "r²SCAN", "program": "our DFT code", "energy_above_hull_meV_per_atom": 38, "magnetic_order": "none"}, "notes_on_the_results": {"notes": ["At Al, a coarser mesh of k-points changes the gradient by 8%.", "By Löwdin's projections, Al's p orbital along the axis of Vzz holds 0.89 electrons, and the two across it 0.90 each on average. These counts move charge from anions to cations, so they compare only between sites with like neighbours, and to about 0.03 electron. In our tests an imbalance of under 0.2 electron followed the gradient poorly.", "The gradient at Ni1, Ni2 and Ni3 is less sure than the known error says. In our repeats of gradients over 0.3 × 10²¹ V/m² that passed our other checks, our DFT code's and VASP's sizes differed by over a quarter at 17 of 48 sites of Ni and 12 of 44 of Ir, against 4% of all others.", "At Hf, Ni1, Ni2, Ni3 and Pd, a coarser mesh of k-points may change the gradient by up to a quarter, or by 0.04 × 10²¹ V/m² where it is small."]}, "run_times": {"this_property": ["Our DFT code, r²SCAN single point with electric field gradients (8 atoms, 3,528 k-points): 29 s on 16 vCPUs (AMD EPYC).", "Our DFT code, r²SCAN single point with electric field gradients (8 atoms, 1,694 k-points): 78 s on 4 vCPUs (Intel Xeon).", "Our DFT code, r²SCAN single point (8 atoms, 720 k-points): 50 s on 4 vCPUs (Intel Xeon).", "Together these used 16 vCPU-minutes."]}}